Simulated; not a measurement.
{"formula": "FeTiF6", "space_group": "P-1", "property": "vacancy", "of": {"defect": "Ti vacancy", "charge": 0}, "method": {"name": "r²SCAN+U (U = 2.5 eV on Fe and 1.4 eV on Ti) supercell, relaxed in a fixed cell", "program": "dft", "known_error": ""}, "notes": ["Only the neutral defect was calculated, though in a crystal with a gap a charged one may cost less.", "The remaining notes are on the crystal's structure and ground state.", "In our tests on five chlorides and bromides, the gap in r²SCAN with a U was up to 1.5 eV too narrow. We have tested no fluoride, whose gap may be several eV too narrow.", "r²SCAN+U can choose the wrong magnetic order, or give one to a crystal that really has none.", "With a U, an order of the d orbitals can distort a crystal far more than it really does."], "caution": "Some of these results are doubtful; see the notes after them.", "structure": {"cell": {"a": 5.184, "b": 5.191, "c": 5.481, "alpha": 90.61, "beta": 118.04, "gamma": 119.42}, "sites": [["Fe", "1a", 0, 0, 0], ["Ti", "1g", 0, 0.5, 0.5], ["F", "2i", 0.1026, 0.8451, 0.7399], ["F", "2i", 0.1081, 0.7374, 0.267], ["F", "2i", 0.471, 0.6286, 0.7366]], "relaxed_in": "r²SCAN+U (U = 2.5 eV on Fe and 1.4 eV on Ti)", "starting_structure": "a calculated one, made by putting other elements into a structure from the Materials Project or the Crystallography Open Database and relaxing it with the learned potential PET-OMat"}, "values": {"formation_energy_with_its_atom_put_in_its_element_eV": null, "element_as": null, "change_of_net_moment_muB": null}, "ground_state": {"method": "r²SCAN+U", "program": "dft", "energy_above_hull_meV_per_atom": 0, "magnetic_order": "antiferromagnetic"}, "notes_on_the_results": {"notes": ["Those differ slightly, which adds to the error of any difference between the runs, and can by itself fail a check.", "Its energy isn't settled. It changes how the orbitals are filled over 5.0 Å away, so the supercell has left the crystal's state. In a supercell of 64 atoms that repeats every 10.4 Å, the calculation gave 10.05 eV for the vacancy, against Ti's fitted energy. The vacancy is set against the supercell relaxed without it, which lies 0.03 eV above the undistorted crystal. A lone vacancy's energy in this crystal may be very different, so nothing here counts as a value. A learned potential (PET-OMat) gave DFT its first guess. Five further starting structures for DFT had a new bond or two between the vacancy's anions, or one anion moved into the empty site. Those gave no clearly lower form.", "The remaining notes are on the crystal's structure and ground state.", "The crystal's relaxation began in space group R-3 with 8 atoms in the primitive cell, and didn't keep that symmetry."]}, "run_times": {"this_property": ["The learned potential PET-OMat, relaxations of a supercell with a vacancy (63 atoms, 1 defect position): 88 s on 16 vCPUs (AMD EPYC).", "r²SCAN+U relaxation in a fixed cell, 26 runs (8 k-points, spin-polarised): from 4.8 min (63 atoms, 18 steps) to 23 min (63 atoms, 47 steps) on 16 vCPUs, summing to 4.5 h.", "r²SCAN+U single point (16 atoms, 32 k-points, spin-polarised): 21 s on 4 vCPUs (AMD EPYC).", "r²SCAN+U single point, 4 runs (spin-polarised): from 21 s (16 atoms, 108 k-points) to 11 min (64 atoms, 3×3×3 k-mesh) on 16 vCPUs (AMD EPYC), summing to 15 min.", "r²SCAN+U relaxation in a fixed cell, with its SCF unconverged, 2 runs (63 atoms, 8 k-points, spin-polarised): 6.7 to 7.7 min each on 16 vCPUs (AMD EPYC).", "r²SCAN+U relaxation in a fixed cell, 2 runs (63 atoms, 8 k-points, spin-polarised): 1.7 h (18 steps) and 1.7 h (15 steps) on 32 vCPUs (AMD EPYC).", "Together these used 187 vCPU-hours.", "Its runs, timed or not, include those on the perfect crystal, but not any shared ones behind its element's energy."]}}